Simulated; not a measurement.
{"formula": "Hf4TaFe5", "space_group": "P4/mmm", "property": "orbital make-up of the electronic states", "method": {"name": "r²SCAN, with Löwdin's projections of the states", "program": "our DFT code", "known_error": "In our tests on 61 crystals, our DFT code and VASP agreed within 0.05 eV on a centre and 1 point on a share nine times in ten, but another choice of orbitals often changes a share by 10 to 60% of itself, and typically moves a centre by 0.1 eV, or by 0.3 for an early metal's d and 0.7 for a metal's p."}, "notes": ["Our DFT code projects the states on free atoms' orbitals, made orthogonal by Löwdin's method, and our own script averages over energy, so counts and shares are approximate.", "A shell's centre is the mean energy of the middle 80% of its filled states, over all its element's atoms, and its marks are the means around their 10% and 90% points. Its count includes its share of the bonds, so a formally empty shell has one too.", "Energies are from the Fermi level, and states are counted down to −12 eV, or −17 for Hf 5d and Ta 5d. A shell may have gaps between its marks, so its centre is a mean and needn't be a level. Weight in a distant band can pull a mark far out, and the centre too.", "Densities of states are of both spins, and are converged to about 5%, except beside narrow peaks and in dips. Those at the Fermi level are averaged over about 0.1 eV, so beside a steep edge they take in its tail.", "The rest of the states lies in shells that aren't named, such as most elements' outer s, or in no orbital, as between the atoms. Most metals' empty p shells aren't projected on, so their neighbours' counts and shares take in part of that weight.", "These states are calculated without spin–orbit coupling, which would split Hf 5d and Ta 5d.", "The remaining notes are on the crystal's structure and ground state.", "r²SCAN puts the magnetic metals Cr, Fe and Co too low in energy beside many of their compounds, so one that has been made can seem unstable, most of all where that element is among its competing phases.", "r²SCAN can give a metal moments that are too large, or that the real one lacks, and can choose the wrong order."], "caution": "The crystal's structure or ground state is in some doubt; see the notes after the results.", "structure": {"cell": {"a": 3.11, "c": 15.724}, "sites": [["Hf", "2g", 0, 0, 0.1992], ["Hf", "2g", 0, 0, 0.3996], ["Ta", "1a", 0, 0, 0], ["Fe", "1d", 0.5, 0.5, 0.5], ["Fe", "2h", 0.5, 0.5, 0.0933], ["Fe", "2h", 0.5, 0.5, 0.2978]], "relaxed_in": "r²SCAN", "starting_structure": "a calculated one from the Alexandria database"}, "values": {"filled_shells": {"Hf 5d": {"electrons_per_atom": 3.2, "centre_eV": -2.4, "lower_mark_eV": -4.2, "upper_mark_eV": -0.9}, "Ta 5d": {"electrons_per_atom": 4.0, "centre_eV": -2.79, "lower_mark_eV": -4.5, "upper_mark_eV": -1.0}, "Fe 3d": {"electrons_per_atom": 6.9, "centre_eV": -1.74, "lower_mark_eV": -3.3, "upper_mark_eV": -0.7}}, "states_at_the_fermi_level_per_eV_per_atom": 0.41, "mean_states_per_eV_per_atom_in_ranges_from_the_fermi_level": {"−1.5 to 0 eV": 1.41, "−0.3 to 0 eV": 0.38, "0 to 0.3 eV": 0.48, "0 to 1.5 eV": 0.65}, "shares_at_the_fermi_level_percent": {"Fe 3d": 44, "Hf 5d": 24, "Ta 5d": 13, "the rest": 19}, "states_at_the_fermi_level_per_eV_per_atom_of_its_element": {"Hf 5d": 0.25, "Ta 5d": 0.52, "Fe 3d": 0.36}}, "ground_state": {"method": "r²SCAN", "program": "our DFT code", "energy_above_hull_meV_per_atom": 77, "magnetic_order": "antiferromagnetic"}, "notes_on_the_results": {"notes": ["Within 1.5 eV of the Fermi level the density of states, per eV and atom and averaged over about 0.1 eV, is highest (2.55) at −1.35 eV. It stays above half of that from −2.48 to −0.63 eV, which reaches beyond those 1.5 eV. Within 1.5 eV of the Fermi level it is lowest (0.38) at −0.20 eV.", "The remaining notes are on the crystal's structure and ground state.", "In its magnetic order, a distortion strains the crystal by up to 0.8%, which is averaged out in the structure that is given."]}, "run_times": {"this_property": ["Our DFT code, r²SCAN single point with density of states (20 atoms, 198 k-points, 1,155-point k-mesh for the density of states, spin-polarised): 4.8 min on 16 vCPUs (AMD EPYC)."]}}